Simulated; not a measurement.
{"property": "adsorption energy", "adsorbate": "AlMe2Cl", "adsorbate_name": "chlorodimethylaluminium", "adsorbate_formula": "C2H6AlCl", "surface": "Ir(111), with a quarter layer of O in fcc hollows (2×2)", "series": ["Adsorption of the methylaluminium chlorides on Ir(111), with a quarter layer of O in fcc hollows (2×2), changing the number of Cl", "Adsorption of compounds of Al on Ir(111), with a quarter layer of O in fcc hollows (2×2), changing the ligands", "Adsorption of AlMe2Cl on metals with adsorbed O, changing the metal, with its usual cover of O"], "definition": "The energy of the slab with one adsorbate, less those of the relaxed clean slab and the free adsorbate, so that a negative one means binding. It has no zero-point, thermal or spin–orbit term.", "method": "Plane-wave PAW DFT, with a dipole correction and Gaussian smearing of 0.2 eV, extrapolated to none. r²SCAN+rVV10 relaxed the slabs at a cutoff of 570 eV with a shifted 2×2 mesh, and their energies are single points with a shifted 3×3 mesh. rev-vdW-DF2 and vdW-DF2 each relaxed the lowest structure and its references again, with no search of its own (so a looser form may be lower in it) and with the slab scaled to its own lattice, at 510 eV (570 for vdW-DF2). The free adsorbate is in a box, at Γ with 0.01 eV of smearing, relaxed from a conformer that the learned potential OrbMol chose. The DFT code's cutoffs are the middle of a smooth edge, and its single points have its search for lower electronic states. The slab's runs have no spin.", "slab": "The slab was cut from the bulk crystal, with 4 atomic layers. The lowest 2 are held at the bulk's places. Its cell has 64 Ir and 4 O, and one adsorbate on one side, which is 0.98 per nm².", "search": "The learned potential PET-MAD with D3 and another learned potential proposed poses from 240 starts and 48 further moves. DFT took a few steps in 13 trials, and went on to relax 6. The search was for the whole molecule, and didn't look for its reactions, whose products may lie much lower. Starts were put in contact, so a barrier may lie between the gas and a structure here.", "known_errors": "This sort of face wasn't checked against measurements. On others r²SCAN+rVV10 mostly bound small adsorbates too strongly, with mean errors of 23% for atoms, radicals and CO on bare metals, 31% for other molecules there and 41% on bare conducting compounds. Against the RPA on its own structures, on Cu, Ru, Mo and TiN, r²SCAN+rVV10 bound molecules more strongly by 0.42 eV on average (44%, in 38 cases), and atoms and radicals by 0.45 eV (12%, in 17). rev-vdW-DF2 did so by 21% and 13%. In 70 random cases, two searches that were at least as thorough as this one differed by over 0.05 eV in five (by up to 1.2 eV, or about 50%), and in a sixth only one of them found a minimum with the molecule whole. So a lower structure is missed in a few per cent or more. In 25 cases, 1.3 to 2 times the area moved the energy by 0.02 eV on average (1%), and 0.19 at most. On ten metallic faces two more held layers moved CO's and O's energies by 0.06 eV on average (2%), and by 0.13 at most. ", "notes": ["The energies count from a single molecule, but its vapour can be largely dimers or larger clusters, from which it would bind less strongly."], "adsorption_energy_eV": {"r²SCAN+rVV10": -2.19, "rev-vdW-DF2": -1.89, "vdW-DF2": -1.52}, "agreement": "The 3 functionals agree on the sign. They span 0.67 eV, or 31% of r²SCAN+rVV10's value.", "the_same_from_half_of_[AlMe2Cl]2_eV": {"r²SCAN+rVV10": -1.47, "rev-vdW-DF2": -1.25, "vdW-DF2": -0.99}, "lower_product_from_another_start": {"about": "So in r²SCAN+rVV10 the whole adsorbate is at best metastable. The barrier to this wasn't calculated and may be high, and other products may lie lower.", "binding": "It is split into CH3AlCl (bonded to the surface's Ir and O) and CH3 (bonded to the surface's O). Within the adsorbate 1 Al–C bond opened. Within the slab 2 Ir–O bonds opened.", "energy_from_the_same_zero_eV": {"r²SCAN+rVV10": -3.44, "rev-vdW-DF2": -3.04, "vdW-DF2": -1.96}}, "log10_of_the_desorption_rate_per_s": {"about": "Only an estimate, which takes the binding energy for the barrier. Its prefactor of 1e16 per second is assumed, and could be off by two or three powers of ten. Each 0.1 eV of error in the energy is about another, and r²SCAN+rVV10 mostly binds too strongly, so the true rate is probably higher, and may lie outside the range. A reaction may come first.", "150 °C": {"r²SCAN+rVV10": -10, "range_over_the_functionals": [-10, -2]}, "300 °C": {"r²SCAN+rVV10": -3, "range_over_the_functionals": [-3, 3]}}, "in_r²SCAN+rVV10": {"geometry": {"about": "A bond here is a distance within 0.4 Å of the sum of two covalent radii, or 0.3 Å with H.", "binding": "Its Al is bonded to 1 O of the surface; its Cl is bonded to 1 Ir of the surface.", "bonds_to_the_surface": {"adsorbate Al (which had bonds to 2 C and 1 Cl) to surface O (which had bonds to 3 Ir)": {"ang": [1.84], "bond_index_ICOBI": [0.5]}, "adsorbate Cl (which had bonds to 1 Al) to surface Ir": {"ang": [2.42], "bond_index_ICOBI": [0.35]}}, "height_of_its_lowest_Cl_over_the_outermost_O_ang": 1.18, "its_most_changed_bonds_free_and_adsorbed_ang": {"Al–Cl": [[2.112, 2.352]]}, "angles_free_and_adsorbed_deg": {"at its bonded Al": [[116.4, 116.5, 127.1], [106.4, 106.4, 128.8]]}, "largest_move_in_the_slab_but_for_H_ang": {"O": 0.12}, "shortest_distance_to_its_periodic_images_ang": 5.73}, "parts_of_the_energy_eV": {"straining_the_slab": 0.23, "straining_the_adsorbate": 0.72, "between_its_periodic_images_without_the_slab": -0.02, "joining_the_two_in_those_shapes": -3.12}, "rVV10's_term_within_the_whole_eV": -0.52, "bader_charges_e": {"net_on_the_adsorbate's_atoms": 0.29, "at_its_closest_bonds_before_and_after": {"adsorbate Al (which had bonds to 2 C and 1 Cl)": [2.36, 2.42], "surface O (which had bonds to 3 Ir)": [-0.83, -1.17], "adsorbate Cl (which had bonds to 1 Al)": [-0.85, -0.62], "surface Ir": [-0.06, 0.09]}}, "dipole_of_the_free_adsorbate_debye": 2.09, "work_function_clean_and_covered_eV": [5.76, 5.65], "d_band_centre_of_the_clean_site_from_the_fermi_level_eV": {"Ir": -2.27}, "other_relaxed_structures": [{"binding": "Its Cl is bonded to 1 Ir of the surface; its Al is bonded to 2 Ir of the surface.", "closest_bonds": ["adsorbate Cl (which had bonds to 1 Al) to surface Ir, 2.43 Å", "adsorbate Al (which had bonds to 2 C and 1 Cl) to surface Ir (which had 1 O among its neighbours), 2.72 Å"], "energy_from_the_same_zero_eV": -1.63}], "structure": {"about": "In Å, from the slab's nearest atom, with z along the outward normal.", "cell_ang": [[10.844, 0.0, 0.0], [-5.422, 9.391, 0.0], [0.0, 0.0, 29.0]], "adsorbate": ["Al 0.58 -0.34 1.72", "C 1.14 1.36 2.48", "H 1.52 1.26 3.49", "H 0.30 2.07 2.53", "H 1.92 1.84 1.88", "C -0.61 -1.68 2.47", "H -0.33 -1.96 3.49", "H -0.62 -2.59 1.87", "H -1.64 -1.31 2.51", "Cl 2.55 -1.47 1.11"], "nearest_atoms_of_the_slab": ["O 0.00 0.00 0.00", "Ir 2.65 -1.53 -1.30", "Ir -0.07 -1.61 -1.35", "Ir 1.36 0.86 -1.35", "O 5.38 0.03 -0.10", "O 2.66 -4.67 -0.10", "Ir -1.35 -3.87 -1.30", "Ir 2.67 3.10 -1.30", "O -2.75 -4.67 -0.09", "Ir 3.98 0.86 -1.31", "Ir 1.25 -3.87 -1.31", "Ir 5.39 -1.60 -1.30", "Ir 4.08 -3.87 -1.30", "Ir -1.45 0.83 -1.33"]}}, "as_the_other_functionals_relaxed_it": {"rev-vdW-DF2": {"lattice_longer_by_percent": 0.6, "bond_from_its_Al_to_O_ang": 1.86}, "vdW-DF2": {"lattice_longer_by_percent": 4.0, "bond_from_its_Al_to_O_ang": 1.88}}, "orbital_levels_from_the_vacuum_eV": {"about": "An empty level within 1.2 eV of the vacuum is left out.", "r²SCAN+rVV10": {"free_adsorbate": {"highest_filled": -6.88}}}, "runs_below": "They are those on the slab with its adsorbate, and any that ran out of memory. The references' had like inputs, and are left out with their warnings. The first steps were stopped after six on purpose, which the DFT code can call a failure.", "run_times": ["relaxations with a learned potential, and not DFT (78 atoms): 28 s on one shared H100.", "search for poses with the learned potential PET-MAD-S 1.6.0 and D3 (78 atoms): 911 s on 16 vCPUs (Intel Xeon).", "r²SCAN+rVV10 first steps from several poses in the DFT code, 4 runs (78 atoms): 401 to 1,098 s each on 8 vCPUs (AMD EPYC).", "r²SCAN+rVV10 relaxation, 6 runs (78 atoms): 86 to 582 s each on 8 vCPUs (AMD EPYC).", "r²SCAN+rVV10 single point, 3 runs (78 atoms): 365 to 538 s each on 8 vCPUs (AMD EPYC).", "rev-vdW-DF2 relaxation, 2 runs (78 atoms): 261 to 702 s each on 8 vCPUs (Intel Xeon).", "rev-vdW-DF2 single point, 2 runs (78 atoms): 116 to 264 s each on 8 vCPUs (AMD EPYC, Intel Xeon).", "vdW-DF2 relaxation, 2 runs (78 atoms): 1,004 to 1,329 s each on 8 vCPUs (Intel Xeon).", "vdW-DF2 single point, 2 runs (78 atoms): 105 to 364 s each on 16 vCPUs (AMD EPYC, Intel Xeon).", "run in the DFT code that needed more memory: 62 s on 8 vCPUs (AMD EPYC)."]}